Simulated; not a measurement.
{"series": "Ni–O pairs in conductors", "what_changes": "the host", "about": "These values are gathered from the members' own records, and the series may have further members that aren't given here. A pair of members is compared in the methods that have both. The methods disagree on it if two put it in opposite orders, each by more than any stated margin, and it's otherwise too close to tell if one is within that margin. Signs are counted likewise. A percentage is null where the mean size is within the margin. Agreement between methods doesn't show that they're right.", "quantities": [{"quantity": "the greatest binding energy among the forms calculated, positive where the two attract, in eV", "methods_and_checks": ["Plane-wave PAW DFT in VASP 6.6.1, at 0 K and with no zero-point energy, in one periodic supercell of the ideal crystal. The learned potential PET-MAD proposed starts, and r²SCAN relaxed them. PBEsol and RPBE are single points on those structures, scaled to each one's own volume, and might themselves prefer others. All three share r²SCAN's corrections for a denser k-mesh and for elastic images. Against five measured pairs of substitutional metals in Cu and Ag, r²SCAN's mean error is 0.03 eV (29%), and it missed our mark on their differences, so close members may be out of order. It binds six measured pairs with interstitial guests in Nb and Ta 8 to 80% too weakly, which met our mark for two interstitials, and missed it for an interstitial with a substitutional guest. Compounds haven't been checked. In three tests in Al and Cu, a larger cell moved r²SCAN's values by 0.001 to 0.08 eV (2 to 60%)."], "members": [{"member": "Cu, with Ni (in place of Cu) and O (between the sites)", "note": "r²SCAN's are 1.87 Å apart.", "r²SCAN": 0.088, "PBEsol": 0.076, "RPBE": 0.052}, {"member": "Mo, with Ni (in place of Mo) and O (between the sites)", "note": "r²SCAN's are 1.95 Å apart. Its own record lists doubts.", "r²SCAN": 1.168, "PBEsol": 1.162, "RPBE": 1.009}, {"member": "Ru, with Ni (in place of Ru) and O (between the sites)", "note": "r²SCAN's are 1.75 Å apart. Its own record lists doubts.", "r²SCAN": 0.745, "PBEsol": 0.731, "RPBE": 0.62}], "agreement": {"margin": 0.02, "all methods": {"on_each_member's_sign": {"agree": 3, "disagree": 0}, "on_each_pair's_order": {"agree": 3, "disagree": 0}}, "PBEsol against r²SCAN": {"on_each_member's_sign": {"agree": 3, "disagree": 0}, "on_each_pair's_order": {"agree": 3, "disagree": 0}, "mean_difference": -0.0107, "mean_absolute_difference_as_percent_of_the_mean_size": 1.6, "mean_absolute_difference_in_changes_between_members_as_percent_of_their_mean_size": 0.7}, "RPBE against r²SCAN": {"on_each_member's_sign": {"agree": 3, "disagree": 0}, "on_each_pair's_order": {"agree": 3, "disagree": 0}, "mean_difference": -0.107, "mean_absolute_difference_as_percent_of_the_mean_size": 16.0, "mean_absolute_difference_in_changes_between_members_as_percent_of_their_mean_size": 11.4}}}, {"quantity": "the binding energy of the closest form calculated (r²SCAN's lowest of any within 0.15 Å of the least distance), positive where the two attract, in eV", "methods_and_checks": ["Plane-wave PAW DFT in VASP 6.6.1, at 0 K and with no zero-point energy, in one periodic supercell of the ideal crystal. The learned potential PET-MAD proposed starts, and r²SCAN relaxed them. PBEsol and RPBE are single points on those structures, scaled to each one's own volume, and might themselves prefer others. All three share r²SCAN's corrections for a denser k-mesh and for elastic images. Against five measured pairs of substitutional metals in Cu and Ag, r²SCAN's mean error is 0.03 eV (29%), and it missed our mark on their differences, so close members may be out of order. It binds six measured pairs with interstitial guests in Nb and Ta 8 to 80% too weakly, which met our mark for two interstitials, and missed it for an interstitial with a substitutional guest. Compounds haven't been checked. In three tests in Al and Cu, a larger cell moved r²SCAN's values by 0.001 to 0.08 eV (2 to 60%)."], "members": [{"member": "Cu, with Ni (in place of Cu) and O (between the sites)", "note": "r²SCAN's are 1.87 Å apart.", "r²SCAN": 0.088, "PBEsol": 0.076, "RPBE": 0.052}, {"member": "Mo, with Ni (in place of Mo) and O (between the sites)", "note": "r²SCAN's are 1.95 Å apart. Its own record lists doubts.", "r²SCAN": 1.168, "PBEsol": 1.162, "RPBE": 1.009}, {"member": "Ru, with Ni (in place of Ru) and O (between the sites)", "note": "r²SCAN's are 1.75 Å apart. Its own record lists doubts.", "r²SCAN": 0.745, "PBEsol": 0.731, "RPBE": 0.62}], "agreement": {"margin": 0.02, "all methods": {"on_each_member's_sign": {"agree": 3, "disagree": 0}, "on_each_pair's_order": {"agree": 3, "disagree": 0}}, "PBEsol against r²SCAN": {"on_each_member's_sign": {"agree": 3, "disagree": 0}, "on_each_pair's_order": {"agree": 3, "disagree": 0}, "mean_difference": -0.0107, "mean_absolute_difference_as_percent_of_the_mean_size": 1.6, "mean_absolute_difference_in_changes_between_members_as_percent_of_their_mean_size": 0.7}, "RPBE against r²SCAN": {"on_each_member's_sign": {"agree": 3, "disagree": 0}, "on_each_pair's_order": {"agree": 3, "disagree": 0}, "mean_difference": -0.107, "mean_absolute_difference_as_percent_of_the_mean_size": 16.0, "mean_absolute_difference_in_changes_between_members_as_percent_of_their_mean_size": 11.4}}}]}